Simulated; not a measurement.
{"formula": "BaRh6Ge4", "space_group": "P-6m2", "property": "relaxed structure and formation energy", "method": {"name": "r²SCAN", "program": "dft", "known_error": "On alloys and other crystals with few anions or none in our tests, it missed measured formation enthalpies by 0.05 eV per atom and volumes by 1.5% on average. Its competing phases and elements may have used any of our builds. Put on one zero, their energies agreed within 0.13 meV per atom in nine of ten, but about one magnetic run in fifty ended in another state."}, "notes": ["A learned potential took the relaxation's first steps, and DFT finished it. No distortion of lower symmetry was looked for, except any that an order of spins or orbitals brings, so the crystal may be unstable against one.", "The hull is built from a list of measured and predicted phases of these elements, in the same method. Most of those were relaxed by a learned potential and then loosely by DFT, which in a few left the potential's cell as it was.", "In our tests the cohesive energies of 22 transition metals missed by 0.4 eV per atom on average, and a compound carries its elements' errors in proportion.", "The states at the Fermi level are averaged over about 0.1 eV.", "A label such as Rh1 counts that element's sites, in the structure's order.", "The formation energy is relative to bcc Ba, fcc Rh and diamond Ge.", "Our list of phases has no other structure of this formula, so none was compared."], "values": {"formation_energy_eV_per_atom": -0.623, "energy_above_hull_meV_per_atom": 7, "cohesive_energy_eV_per_atom": 5.19, "band_gap_eV": 0.0, "states_at_fermi_level_per_eV_per_atom": 0.37, "unenhanced_sommerfeld_coefficient_mJ_per_K2_per_mol_of_atoms": 0.87, "density_g_per_cm3": 9.79, "volume_Å3_per_atom": 16.11, "magnetic_order": "none", "dimensions_of_bonding": 3, "is_polar": false, "nearest_neighbours_Å": {"Rh–Ge": 2.51, "Ba–Ge": 3.21}, "neighbours": {"Ba": "6 Ge at 3.21 Å and 12 Rh (6 at 3.22 and 6 at 3.65 Å)", "Rh1": "5 Ge (1 at 2.51 and 4 at 2.56 Å), 6 Rh (2 at 2.90 and 4 at 2.94 Å) and 2 Ba at 3.65 Å", "Rh2": "4 Ge (2 at 2.54 and 2 at 2.55 Å), 6 Rh (2 at 2.81 and 4 at 2.94 Å) and 2 Ba at 3.22 Å", "Ge1": "9 Rh (3 at 2.51 and 6 at 2.54 Å) [tricapped trigonal prism]", "Ge2": "6 Rh (2 at 2.55 and 4 at 2.56 Å), 2 Ge at 2.83 Å and 2 Ba at 3.21 Å"}, "shortest_distances_of_other_pairs_Å": {"Ba–Ba": 3.9}, "lowest_mixture_of_other_formulas": [{"formula": "Rh2Ge", "space_group": "Pnma", "share_of_atoms": 0.545, "formation_energy_eV_per_atom": -0.468, "structure_is_from": "the Materials Project"}, {"formula": "BaRh2Ge2", "space_group": "I4/mmm", "share_of_atoms": 0.455, "formation_energy_eV_per_atom": -0.824, "structure_is_from": "the Materials Project"}], "energy_above_that_mixture_meV_per_atom": 7}, "structure": {"cell": {"a": 7.246, "c": 3.897}, "sites": [["Ba", "1a", 0, 0, 0], ["Rh", "3j", 0.5333, 0.4667, 0], ["Rh", "3k", 0.2039, 0.7961, 0.5], ["Ge", "1c", "1/3", "2/3", 0], ["Ge", "3k", 0.797, 0.203, 0.5]], "relaxed_in": "r²SCAN", "before_relaxation": {"source": "a calculated one from the Alexandria database", "space_group": "P-6m2", "cell": {"a": 7.315, "c": 3.93}, "sites": [["Ba", "1a", 0, 0, 0], ["Rh", "3j", 0.5333, 0.4667, 0], ["Rh", "3k", 0.2037, 0.7963, 0.5], ["Ge", "1c", "1/3", "2/3", 0], ["Ge", "3k", 0.7974, 0.2026, 0.5]]}}, "notes_on_the_results": {"notes": ["The relaxed crystal is itself among the listed phases, one from Alexandria.", "No lower state came from starting with parallel spins."]}, "run_times": {"relaxation_and_ground_state": ["The learned potential PET-MAD, first guess at the structure, which DFT may not use (11 atoms): 8 s on 4 vCPUs (AMD EPYC).", "r²SCAN single point, 5 runs (11 atoms): from 10 s (225 k-points, light settings) to 19 s (225 k-points, spin-polarised, light settings) on 4 vCPUs (AMD EPYC), summing to 82 s.", "r²SCAN relaxation (11 atoms, 250 k-points, 5 steps): 29 s on 4 vCPUs (AMD EPYC).", "r²SCAN single point with band energies (11 atoms, 360 k-points, bands at 128 k-points): 17 s on 16 vCPUs (AMD EPYC).", "Together these used 12 vCPU-minutes."]}}